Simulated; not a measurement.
{"formula": "CoSi4", "space_group": "I4/mmm", "property": "plasma frequency and Fermi velocity", "method": {"name": "r²SCAN", "program": "The DFT code and BoltzTraP2 26.3.1", "known_error": "In our tests on 28 metals, its plasma frequencies missed the measured ones by 13% in the median and were mostly too high, most of all in the magnets Fe and FeSn, at 1.7 and 2.6 times the measured."}, "notes": ["BoltzTraP2 interpolated the bands from 625 irreducible k-points. The sums over the Fermi surface are at 300 K, without spin–orbit coupling. The plasma frequency is Drude's, unscreened. All electrons are taken to have one mean free path λ, which isn't calculated. Correlations that make electrons heavier are left out.", "The remaining notes are on the crystal's structure and ground state.", "r²SCAN puts the magnetic metals Cr, Fe and Co too low in energy beside many of their compounds, so one that has been made can seem unstable, most of all where that element is among its competing phases."], "values": {"plasma_frequency_eV": 5.39, "rms_fermi_velocity_1e5_m_per_s": 8.48, "resistivity_times_mean_free_path_1e-16_ohm_m2": 15.6, "lowest_plasma_frequency_eV": 3.48, "highest_plasma_frequency_eV": 6.12, "resistivity_times_mean_free_path_along_best_axis_1e-16_ohm_m2": 12.7, "resistivity_times_mean_free_path_along_worst_axis_1e-16_ohm_m2": 28.6}, "structure": {"cell": {"a": 3.72, "c": 10.063}, "sites": [["Co", "2a", 0, 0, 0], ["Si", "8g", 0, 0.5, 0.1331]], "relaxed_in": "r²SCAN", "starting_structure": "a calculated one from the Open Quantum Materials Database"}, "ground_state": {"method": "r²SCAN", "program": "dft", "energy_above_hull_meV_per_atom": 130, "magnetic_order": "none"}, "notes_on_the_results": {"notes": ["The plasma frequency is 6.12 eV in the ab plane and 3.48 along c, with a root mean square of 5.39. On their own k-mesh, these sums have 0.21 states per eV and atom at the Fermi level.", "The resistivity times λ is 12.7 × 10⁻¹⁶ Ω m² in the ab plane and 28.6 along c, with a harmonic mean of 15.6."]}, "run_times": {"this_property": ["r²SCAN single point with band energies, 4 runs (5 atoms, 800 k-points): from 7 s (bands at 100 k-points) to 13 s (bands at 320 k-points) on 4 vCPUs, summing to 41 s.", "r²SCAN single point with band energies (5 atoms, 800 k-points, bands at 625 k-points): 7 s on 16 vCPUs (AMD EPYC).", "BoltzTraP2, band interpolation and Boltzmann transport, 3 runs (5 atoms, 3 bands): from 10 s (100 irreducible k-points) to 21 s (625 irreducible k-points) on 4 vCPUs (Intel Xeon), summing to 42 s.", "Together these used 7.4 vCPU-minutes."]}}